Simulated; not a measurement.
{"formula": "PbIn2I6", "space_group": "R3", "property": "electric field gradients and quadrupole couplings", "method": {"name": "r²SCAN+rVV10", "program": "dft", "known_error": "In our tests on 74 crystals, 83 quadrupole couplings of various elements lay typically 10% from the measured ones, and within 25% four times in five, though small ones can be far off."}, "notes": ["The gradients are for atoms at rest. Vzz is the tensor's principal value of largest size. A coupling is the size of eQVzz/h, for the isotope's tabulated quadrupole moment Q (Stone, IAEA, INDC(NDS)-0833, 2021). A site's number counts its element's sites in the structure's order.", "Spin–orbit coupling is left out, which can move the gradients at and beside Pb, In and I. In our tests it moved some heavy elements' by next to nothing, and Bi's in Bi₂Se₃ by over half.", "We haven't compared a gradient at Pb with measurement, so the known error doesn't cover it."], "caution": "The crystal's structure or ground state is in some doubt; see the notes after the results.", "values": {"sites": {"Pb": {"Vzz_1e21_V_per_m2": -0.3, "asymmetry": 0.0}, "In1": {"Vzz_1e21_V_per_m2": -0.034, "asymmetry": 0.0, "isotope": "115In", "quadrupole_coupling_size_MHz": 0.639, "highest_NQR_line_MHz": 0.107}, "In2": {"Vzz_1e21_V_per_m2": 2.05, "asymmetry": 0.0, "isotope": "115In", "quadrupole_coupling_size_MHz": 38.3, "highest_NQR_line_MHz": 6.38}, "I1": {"Vzz_1e21_V_per_m2": 32.9, "asymmetry": 0.31, "Vzz_axis": "towards a neighbouring In", "isotope": "127I", "quadrupole_coupling_size_MHz": 547, "highest_NQR_line_MHz": 161}, "I2": {"Vzz_1e21_V_per_m2": -25.7, "asymmetry": 0.64, "Vzz_axis": "at right angles to c", "isotope": "127I", "quadrupole_coupling_size_MHz": 428, "highest_NQR_line_MHz": 120}}}, "structure": {"cell": {"a": 7.955, "c": 20.086}, "sites": [["Pb", "3a", 0, 0, 0], ["In", "3a", 0, 0, 0.197], ["In", "3a", 0, 0, 0.4041], ["I", "9b", 0.0034, 0.6044, 0.9438], ["I", "9b", 0.0915, 0.3385, 0.7744]], "relaxed_in": "r²SCAN+rVV10", "starting_structure": "a calculated one from the Alexandria database"}, "ground_state": {"method": "r²SCAN+rVV10", "program": "dft", "energy_above_hull_meV_per_atom": 46, "magnetic_order": "none"}, "notes_on_the_results": {"notes": ["By Löwdin's projections, I1's p orbital along the axis of Vzz holds 1.58 electrons, and the two across it 1.83 each on average; I2's p orbital along the axis of Vzz holds 1.85 electrons, and the two across it 1.68 each on average. These counts move charge from anions to cations, so they compare only between sites with like neighbours, and to about 0.03 electron. In our tests such counts followed large changes of a gradient, but not always those of about 10%.", "The remaining notes are on the crystal's structure and ground state.", "Spin–orbit coupling narrows the gap in r²SCAN+rVV10 little, if at all. In our tests on such compounds of Pb, Bi or Po, that gap was typically 20 to 30% narrower than HSE06's, which may itself be too wide."]}, "run_times": {"this_property": ["r²SCAN+rVV10 single point with electric field gradients (9 atoms, 5×5×5 k-mesh): 55 s on 4 vCPUs (Intel Xeon).", "r²SCAN+rVV10 single point (9 atoms, 5×5×5 k-mesh): 71 s on 4 vCPUs (Intel Xeon).", "Together these used 8.4 vCPU-minutes."]}}